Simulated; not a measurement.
{"formula": "Rb2AgLuF6", "space_group": "I4/m", "property": "orbital make-up of the electronic states", "method": {"name": "r²SCAN, with Löwdin's projections of the states", "program": "our DFT code", "known_error": "In our tests on 61 crystals, our DFT code and VASP agreed within 0.05 eV on a centre and 1 point on a share nine times in ten, but another choice of orbitals often changes a share by 10 to 60% of itself, and typically moves a centre by 0.1 eV, or by 0.3 for an early metal's d and 0.7 for a metal's p."}, "notes": ["Our DFT code projects the states on free atoms' orbitals, made orthogonal by Löwdin's method, and our own script averages over energy, so counts and shares are approximate.", "A shell's centre is the mean energy of the middle 80% of its filled states, over all its element's atoms, and its marks are the means around their 10% and 90% points. Its count includes its share of the bonds, so a formally empty shell has one too.", "What a shell has below the lowest energy that is counted, as in the 2s bands of N, O and F, is left out, so its count can be short.", "Energies are from the valence-band top, and states are counted down to −12 eV, or −17 for Rb 4p. A shell may have gaps between its marks, so its centre is a mean and needn't be a level. Weight in a distant band can pull a mark far out, and the centre too.", "The shares of the highest filled and the lowest empty state are means over any states that are degenerate with them. Those within 0.3 eV can differ, since a flatter band nearby can outweigh that state.", "The d shell of Lu is wide enough to take in part of the neighbours' states, so its weight in the filled states can be too high.", "r²SCAN puts Lu's filled 4f levels too high, so their centre is too shallow.", "These states are calculated without spin–orbit coupling, which would split Lu 4f and Rb 4p.", "The remaining notes are on the crystal's structure and ground state.", "r²SCAN puts Cu's and Ag's filled d levels too high, so such a compound's gap is typically 1 to 2 eV too narrow, and can close."], "caution": "Some of these results are doubtful; see the notes after them.", "structure": {"cell": {"a": 6.278, "c": 9.173}, "sites": [["Rb", "4d", 0, 0.5, 0.25], ["Ag", "2a", 0, 0, 0], ["Lu", "2b", 0, 0, 0.5], ["F", "4e", 0, 0, 0.2682], ["F", "8h", 0.2121, 0.3226, 0]], "relaxed_in": "r²SCAN", "starting_structure": "a calculated one, made by putting other elements into a structure from the Materials Project or the Crystallography Open Database and relaxing it with the learned potential PET-OMat"}, "values": {"filled_shells": {"Rb 4p": {"electrons_per_atom": 6.0, "centre_eV": -9.59, "lower_mark_eV": -9.7, "upper_mark_eV": -9.5}, "Ag 4d": {"electrons_per_atom": 10.0, "centre_eV": -0.72, "lower_mark_eV": -2.5, "upper_mark_eV": -0.1}, "Lu 5d": {"electrons_per_atom": 1.1, "centre_eV": -4.29, "lower_mark_eV": -5.9, "upper_mark_eV": -3.6}, "Lu 4f": {"electrons_per_atom": 14.0, "centre_eV": -2.02, "lower_mark_eV": -2.9, "upper_mark_eV": -1.8}, "F 2p": {"electrons_per_atom": 5.7, "centre_eV": -3.76, "lower_mark_eV": -4.7, "upper_mark_eV": -2.7}}, "shares_within_0.3_eV_of_the_valence_band_top_percent": {"Ag 4d": 81, "F 2p": 15, "Lu 4f": 1, "Lu 5d": 1, "the rest": 2}, "shares_within_0.3_eV_of_the_conduction_band_bottom_percent": {"F 2p": 3, "the rest": 97}, "shares_of_the_highest_filled_state_percent": {"Ag 4d": 77, "F 2p": 20, "Lu 4f": 2, "the rest": 1}, "shares_of_the_lowest_empty_state_percent": {"F 2p": 2, "the rest": 98}}, "ground_state": {"method": "r²SCAN", "program": "our DFT code", "energy_above_hull_meV_per_atom": 24, "magnetic_order": "none"}, "notes_on_the_results": {"notes": ["The highest energy at which Rb 4p holds most of the states is −9.45 eV, and the next band begins 4.30 eV above that.", "The rest of the states lies in shells that aren't named, such as most elements' outer s, or in no orbital, as between the atoms. At the conduction-band bottom it is so large that the named shells are a poor description. Most metals' empty p shells aren't projected on, so their neighbours' counts and shares take in part of that weight."]}, "run_times": {"this_property": ["Our DFT code, r²SCAN single point with density of states (10 atoms, 6×6×6 k-mesh, 12×12×12 k-mesh for the density of states): 31 s on 16 vCPUs (Intel Xeon)."]}}